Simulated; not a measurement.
{"fragment": "CH3CHNCH3", "formula": "C3H7N", "face": "RhAl(110)", "about": "Part of a network of reactions for the thermal atomic layer deposition of RhAl on itself. The slab was cut from the crystal at rev-vdW-DF2's lattice (a = 2.990 Å), and is 6.4 Å thick, with its lowest 50% of atoms held and Al and Rh outermost. In rev-vdW-DF2 it had the lowest surface energy of 8 endings of 5 low-index faces that aren't polar, each in its smallest cell, at chemical potentials midway between those of the film's equilibria with its two neighbouring solids. In rev-vdW-DF2's tests of this slab with Cl, CO and an adatom, a finer k-mesh than the energies' moved an energy of adsorption by up to 0.04 eV (2.3%), a wider cell (where the site was the same) by 0.009 eV (0.5%), and more held layers by 0.06 eV (3.7%), where the percentages are of those energies' mean size.", "method": "Plane-wave PAW DFT. rev-vdW-DF2 made the structures and vibrations, from starts that learned potentials proposed, and r²SCAN+rVV10, optB88-vdW and RPBE are single points on those structures. optB88-vdW is close kin to rev-vdW-DF2, so their agreement shows little, and RPBE has no dispersion, so it binds large fragments too weakly. A star marks what is adsorbed. Each fragment is alone in its cell on a clean face, where a film that grows is crowded and rough. Energies are electronic, with no zero-point energy unless they say so. The slab is Al32Rh32, with its lowest 32 atoms held, in a cell of 1.01 nm² by 25 Å, with a dipole correction. Its k-mesh is 2×2 shifted for structures and 3×3 for energies, which are extrapolated from a Gaussian smearing of 0.2 eV. Each energy had a search for lower electronic states. rev-vdW-DF2's also tested for a magnet, and the other methods have spin only where it found one. Free molecules and solids were relaxed in rev-vdW-DF2 too, in cells and meshes of their own, and each method has one cutoff for them and the slab. Atoms count as bonded within 1.22 times the sum of their covalent radii plus 0.1 Å, and hollows of different stacking aren't told apart. Wavenumbers are with the slab held still, so by the reduced mass the stretch of a bond to one of its atoms is too low, by up to about half where that atom is much the lighter.", "search": "The learned potential PET-MAD relaxed 112 starts, which were made by docking it at random sites. It then tried 64 changes to the lowest. Another learned potential relaxed 144 more starts. DFT relaxed 5 of the proposed structures.", "known_errors": ["Against 9 binding energies of H, O and small molecules on Ru, Rh and Ir, derived from measurements, the mean absolute error was 0.33 eV (29% of the mean size) in rev-vdW-DF2, 0.49 (43%) in r²SCAN+rVV10, 0.33 (29%) in optB88-vdW and 0.29 (25%) in RPBE. In rev-vdW-DF2, all of them were too strong. RPBE's error is mostly that of NH₃ and two alkanes, which it binds too weakly or not at all. In rev-vdW-DF2, 7 differences between them of over 0.2 eV (0.61 on average) were 25% off, and 100% had the right sign. So rev-vdW-DF2 missed our pass mark (0.2 eV and 25%, with differences under 50% off and 85% right in sign). Trends between faces are barely tested. No measured case had a halogen, a precursor or a large ligand, or was on Mo or a compound.", "A random 75 early fragments were searched again, about three times as hard and from another seed. In rev-vdW-DF2 that found a state over 0.1 eV lower (3% of a mean formation energy) in 6 of them, by at most 0.8 eV. The larger ones among them had had about 50 to 65 starts on PET-MAD, where later ones have 112."], "adsorption_energy_eV": {"reaction": "CH3CHNCH3(g) → CH3CHNCH3*", "rev-vdW-DF2": -1.16, "r²SCAN+rVV10": -1.29, "optB88-vdW": -1.16, "RPBE": 0.05, "range": "1.34 eV, 146% of their mean size (0.13 eV without RPBE)", "signs": "differ, but only by RPBE's"}, "formation_energy_eV": {"reaction": "3 CH4(g) + NH3(g) → CH3CHNCH3* + 4 H2(g)", "rev-vdW-DF2": 2.3, "r²SCAN+rVV10": 2.62, "optB88-vdW": 2.25, "RPBE": 3.86, "range": "1.61 eV, 58% of their mean size (0.37 eV without RPBE)", "signs": "agree"}, "desorption": {"about": "Whole, by detailed balance with an ideal gas, assuming that every collision sticks with no barrier, on 15 sites a nm². It may react sooner. The adsorbate's atoms vibrate harmonically on a rigid slab, with imaginary modes and those under 50 cm⁻¹ raised to that, which understates the entropy of what is loosely bound.", "°C": [200, 300, 400], "rev-vdW-DF2_zero_point_change_on_adsorbing_eV": 0.04, "free_energy_of_adsorption_at_10_Pa_eV": {"rev-vdW-DF2": [0.26, 0.54, 0.83], "r²SCAN+rVV10": [0.12, 0.41, 0.69], "optB88-vdW": [0.26, 0.54, 0.83]}, "log10_rate_constant_per_s": {"rev-vdW-DF2": [6.8, 8.8, 10.1], "r²SCAN+rVV10": [5.3, 7.6, 9.1], "optB88-vdW": [6.8, 8.8, 10.1], "range": [1.5, 1.2, 1.0]}, "unbound_at_this_structure_or_too_weakly_bound_for_a_rate_in": ["RPBE"]}, "in_rev-vdW-DF2": {"bonded": "C to 1 Rh; N to 1 Al and 1 Rh", "bonds_to_the_slab_Å": {"C5–Rh(s)": [2.16], "N7–Al(s)": [1.93], "N7–Rh(s)": [2.24]}, "own_bonds_Å": {"C1–C5": 1.52, "C5–N7": 1.46, "N7–C8": 1.47}, "bader_charge_e": -0.74, "bader_charges_e": {"C1": 0.02, "C5": 0.19, "N7": -1.25, "C8": 0.32}, "work_function_eV": {"clean": 5.05, "with_it": 4.47}, "d_band_centre_of_the_bonded_atoms_when_clean_eV": -1.61, "largest_move_of_a_slab_atom_Å": 0.16, "wavenumbers_cm-1": "89 124 143 224 236 266 284 317 343 481 574 786 896 982 1022 1055 1063 1111 1151 1300 1339 1386 1409 1415 1428 1442 2868 2892 2895 2943 2957 2991 3015", "poses_and_their_eV_above_it_on_the_structures_mesh": [["C to 1 Rh; N to 1 Al and 1 Rh", 0.0], ["C to 1 Rh; N to 1 Al and 1 Rh", 0.02], ["C to 1 Rh; N to 1 Al and 1 Rh", 0.1], ["N to 1 Rh", 0.19], ["C to 1 Al and 1 Rh; N to 1 Al and 1 Rh", 0.31]], "structure_Å": "C1 0.00 0.00 2.87; H2 0.46 0.05 3.88; H3 -0.96 -0.52 2.97; H4 -0.21 1.04 2.55; C5 0.90 -0.73 1.89; H6 1.11 -1.74 2.30; N7 2.17 -0.08 1.57; C8 2.91 0.45 2.74; H9 3.93 0.71 2.43; H10 2.43 1.34 3.15; H11 2.97 -0.33 3.52; Rh(s) 0.12 -0.98 -0.11; Al(s) 2.91 -1.09 0.11; Rh(s) 1.81 1.36 -0.10"}, "run_times": ["a search for a fragment's poses with the learned potential PET-MAD (75 atoms): 283 s on 16 vCPUs (AMD EPYC).", "relaxations with a learned potential, and not DFT (75 atoms): 22 s on one shared H100.", "rev-vdW-DF2 relaxation of a slab, 6 runs (64 to 75 atoms): 21 to 125 s each on 16 vCPUs (AMD EPYC, Intel Xeon).", "rev-vdW-DF2 single point on a slab, with a search for lower electronic states, 3 runs (64 to 75 atoms): 12 to 366 s each on 16 vCPUs (AMD EPYC, Intel Xeon).", "r²SCAN+rVV10 single point on a slab, with a search for lower electronic states, 2 runs (64 to 75 atoms): 72 to 87 s each on 16 vCPUs (AMD EPYC).", "optB88-vdW single point on a slab, with a search for lower electronic states, 2 runs (64 to 75 atoms): 21 to 260 s each on 16 vCPUs (AMD EPYC, Intel Xeon).", "RPBE single point on a slab, with a search for lower electronic states, 2 runs (64 to 75 atoms): 18 to 24 s each on 16 vCPUs (AMD EPYC).", "rev-vdW-DF2 force constants of an adsorbate by finite differences in the DFT code, 2 runs (75 atoms): 329 to 540 s each on 16 vCPUs (AMD EPYC, Intel Xeon)."]}